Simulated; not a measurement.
{"material": "amorphous SnSrO₃ on GaN", "family": "amorphous insulators on GaN and silicon carbide", "design": {"channel": "GaN", "host": "Sr", "guest": "Sn", "share": 0.5, "nitrogen": 0}, "what": "one periodic stack of amorphous SnSrO₃ and GaN(0001), with two interfaces", "formula": "Ga120Sn22Sr22H18N120O75", "method": "Quenched from the melt with the learned potential PET-MAD, and partly relaxed in r²SCAN with the channel's inner planes held. The barriers use this stack's line-up, HSE06 edges for the channel, and dielectric-dependent PBE0 edges for the vibrating glass. The channel is two mirrored halves, whose backs are capped with hydrogen and face each other across a gap.", "check_against_measurements": {"summary": "Barriers for holes were compared with 18 photoemission values from three groups, mostly of simple oxides on GaN. A change of insulator within one group's values was 0.63 eV off, against 1.03 eV for predicting no change, but among the metal oxides alone it was hardly better than predicting no change. Barriers for electrons failed the same check (1.6 eV off, no better than no change), and oxynitrides, the interface's own dipole and the other properties are unchecked.", "properties": {"barrier for holes": {"bar": "missed, with an error in a change of 0.63 eV, where 0.5 was allowed and predicting no change gives 1.03", "least_change_taken_as_resolved": "0.65 eV"}}, "failed": {"barrier for electrons": "an error in a change of 1.63 eV, against a bar of 0.50 and 1.60 for predicting no change"}}, "known_limit": "Against 12 measured cases on GaN and SiC, ten of this method's conduction edges were within about 0.8 eV, as often high as low. MgO's was about 3 eV too low, and that of an oxide of Al and Ti 1.5 eV too high. So a change in the barrier for electrons between insulators was no better than predicting none.", "caveats": ["By our own rule, a cell is partly crystallised if its cations' strongest Bragg peak is over half a perfect crystal's. Glassy ones have 0.15 to 0.4 of it, and some lie between.", "The hybrid's gaps of these glasses can miss those of real films by about 2 eV either way. Silica's is 9.9 eV against a measured 8.9 (Afanas'ev and Stesmans, 2000), and MgO's barriers on GaN are 2.3 eV for holes and 0.1 for electrons, against a measured 1.2 and 2.8 (Supardan and colleagues, 2019)."], "quench_ps": 13.8, "partly_crystallised": false, "strongest_bragg_peak_of_the_cations": 0.201, "barriers_ev": {"electrons": 0.122, "holes": 0.977}, "r2scan_gap_at_one_k_point_ev": 2.37, "largest_force_left_ev_angstrom": 0.081, "structure_from_learned_potential": {"lattice_angstrom": [[9.567, 5.524, 0.0], [-9.567, 5.524, 0.0], [0.0, 0.0, 48.408]], "sites_fractional": [["Ga", 0.0031, 0.503, 0.5809], ["Ga", 0.1708, 0.8334, 0.5786], ["Ga", 0.003, 0.0, 0.5793], ["Ga", 0.1717, 0.3362, 0.5792], ["Ga", 0.3327, 0.665, 0.5774], ["Ga", 0.3342, 0.1687, 0.5797], ["Ga", 0.502, 0.503, 0.5805], ["Ga", 0.6701, 0.8292, 0.5808], ["Ga", 0.4993, 0.9992, 0.5796], ["Ga", 0.6632, 0.336, 0.582], ["Ga", 0.8359, 0.6651, 0.5796], ["Ga", 0.8344, 0.1679, 0.5725], ["N", 0.1654, 0.6666, 0.5652], ["N", 0.3349, 0.0022, 0.566], ["N", 0.1674, 0.1674, 0.5662], ["N", 0.3368, 0.4999, 0.5653], ["N", 0.505, 0.8346, 0.5666], ["N", 0.4988, 0.3348, 0.5664], ["N", 0.6703, 0.6655, 0.5662], ["N", 0.8345, 0.9999, 0.5665], ["N", 0.6669, 0.1691, 0.567], ["N", 0.8342, 0.4975, 0.5671], ["N", 0.002, 0.8326, 0.5662], ["N", 0.0023, 0.3353, 0.5662], ["Ga", 0.1661, 0.6667, 0.5256], ["Ga", 0.3332, 0.0005, 0.5259], ["Ga", 0.1672, 0.1669, 0.5261], ["Ga", 0.3346, 0.4999, 0.5257], ["Ga", 0.5011, 0.8336, 0.5263], ["Ga", 0.4998, 0.334, 0.5265], ["Ga", 0.6668, 0.6658, 0.5262], ["Ga", 0.8332, 0.9979, 0.5255], ["Ga", 0.6647, 0.1675, 0.5258], ["Ga", 0.8333, 0.4994, 0.5268], ["Ga", 0.0001, 0.8326, 0.5261], ["Ga", 0.0023, 0.3358, 0.5254], ["N", 0.0, 0.5, 0.5127], ["N", 0.1667, 0.8333, 0.5127], ["N", 0.0, 0.0, 0.5127], ["N", 0.1667, 0.3333, 0.5127], ["N", 0.3333, 0.6667, 0.5127], ["N", 0.3333, 0.1667, 0.5127], ["N", 0.5, 0.5, 0.5127], ["N", 0.6667, 0.8333, 0.5127], ["N", 0.5, 0.0, 0.5127], ["N", 0.6667, 0.3333, 0.5127], ["N", 0.8333, 0.6667, 0.5127], ["N", 0.8333, 0.1667, 0.5127], ["Ga", 0.0, 0.5, 0.4723], ["Ga", 0.1667, 0.8333, 0.4723], ["Ga", 0.0, 0.0, 0.4723], ["Ga", 0.1667, 0.3333, 0.4723], ["Ga", 0.3333, 0.6667, 0.4723], ["Ga", 0.3333, 0.1667, 0.4723], ["Ga", 0.5, 0.5, 0.4723], ["Ga", 0.6667, 0.8333, 0.4723], ["Ga", 0.5, 0.0, 0.4723], ["Ga", 0.6667, 0.3333, 0.4723], ["Ga", 0.8333, 0.6667, 0.4723], ["Ga", 0.8333, 0.1667, 0.4723], ["N", 0.1667, 0.6667, 0.4591], ["N", 0.3333, 1.0, 0.4591], ["N", 0.1667, 0.1667, 0.4591], ["N", 0.3333, 0.5, 0.4591], ["N", 0.5, 0.8333, 0.4591], ["N", 0.5, 0.3333, 0.4591], ["N", 0.6667, 0.6667, 0.4591], ["N", 0.8333, 1.0, 0.4591], ["N", 0.6667, 0.1667, 0.4591], ["N", 0.8333, 0.5, 0.4591], ["N", 0.0, 0.8333, 0.4591], ["N", 1.0, 0.3333, 0.4591], ["Ga", 0.1667, 0.6667, 0.4187], ["Ga", 0.3333, 1.0, 0.4187], ["Ga", 0.1667, 0.1667, 0.4187], ["Ga", 0.3333, 0.5, 0.4187], ["Ga", 0.5, 0.8333, 0.4187], ["Ga", 0.5, 0.3333, 0.4187], ["Ga", 0.6667, 0.6667, 0.4187], ["Ga", 0.8333, 1.0, 0.4187], ["Ga", 0.6667, 0.1667, 0.4187], ["Ga", 0.8333, 0.5, 0.4187], ["Ga", 0.0, 0.8333, 0.4187], ["Ga", 1.0, 0.3333, 0.4187], ["N", 0.0, 0.5, 0.4054], ["N", 0.1667, 0.8333, 0.4054], ["N", 0.0, 0.0, 0.4054], ["N", 0.1667, 0.3333, 0.4054], ["N", 0.3333, 0.6667, 0.4054], ["N", 0.3333, 0.1667, 0.4054], ["N", 0.5, 0.5, 0.4054], ["N", 0.6667, 0.8333, 0.4054], ["N", 0.5, 0.0, 0.4054], ["N", 0.6667, 0.3333, 0.4054], ["N", 0.8333, 0.6667, 0.4054], ["N", 0.8333, 0.1667, 0.4054], ["Ga", 0.0, 0.5, 0.365], ["Ga", 0.1667, 0.8333, 0.365], ["Ga", 0.0, 0.0, 0.365], ["Ga", 0.1667, 0.3333, 0.365], ["Ga", 0.3333, 0.6667, 0.365], ["Ga", 0.3333, 0.1667, 0.365], ["Ga", 0.5, 0.5, 0.365], ["Ga", 0.6667, 0.8333, 0.365], ["Ga", 0.5, 0.0, 0.365], ["Ga", 0.6667, 0.3333, 0.365], ["Ga", 0.8333, 0.6667, 0.365], ["Ga", 0.8333, 0.1667, 0.365], ["N", 0.1667, 0.6667, 0.3518], ["N", 0.3333, 1.0, 0.3518], ["N", 0.1667, 0.1667, 0.3518], ["N", 0.3333, 0.5, 0.3518], ["N", 0.5, 0.8333, 0.3518], ["N", 0.5, 0.3333, 0.3518], ["N", 0.6667, 0.6667, 0.3518], ["N", 0.8333, 1.0, 0.3518], ["N", 0.6667, 0.1667, 0.3518], ["N", 0.8333, 0.5, 0.3518], ["N", 0.0, 0.8333, 0.3518], ["N", 1.0, 0.3333, 0.3518], ["H", 0.3333, 1.0, 0.3307], ["H", 0.1667, 0.1667, 0.3307], ["H", 0.3333, 0.5, 0.3307], ["H", 0.5, 0.8333, 0.3307], ["H", 0.6667, 0.6667, 0.3307], ["H", 0.6667, 0.1667, 0.3307], ["H", 0.8333, 0.5, 0.3307], ["H", 0.0, 0.8333, 0.3307], ["H", 1.0, 0.3333, 0.3307], ["Ga", 0.0035, 0.4989, 0.9984], ["Ga", 0.1721, 0.8319, 0.0017], ["Ga", 0.0015, 0.9957, 0.9996], ["Ga", 0.1612, 0.3243, 0.0016], ["Ga", 0.3351, 0.6656, 0.0007], ["Ga", 0.3357, 0.1651, 0.0009], ["Ga", 0.5023, 0.4969, 0.9997], ["Ga", 0.6721, 0.83, 0.9995], ["Ga", 0.501, 0.9944, 0.0007], ["Ga", 0.6646, 0.3282, 0.0008], ["Ga", 0.8332, 0.6568, 0.0006], ["Ga", 0.8328, 0.1644, 0.9996], ["N", 0.1685, 0.6642, 0.0136], ["N", 0.3368, 0.9987, 0.0141], ["N", 0.1647, 0.1601, 0.0138], ["N", 0.3325, 0.4954, 0.0126], ["N", 0.5038, 0.828, 0.0133], ["N", 0.5002, 0.3325, 0.0139], ["N", 0.6678, 0.6617, 0.0134], ["N", 0.8372, 0.9994, 0.0127], ["N", 0.6668, 0.1624, 0.0138], ["N", 0.8352, 0.4926, 0.0132], ["N", 0.0012, 0.8291, 0.0129], ["N", 0.9981, 0.3312, 0.0132], ["Ga", 0.1666, 0.6658, 0.0537], ["Ga", 0.3343, 0.0002, 0.054], ["Ga", 0.1662, 0.1654, 0.0538], ["Ga", 0.3337, 0.4996, 0.0533], ["Ga", 0.5008, 0.8327, 0.0535], ["Ga", 0.5002, 0.3336, 0.0538], ["Ga", 0.6666, 0.666, 0.0535], ["Ga", 0.834, 0.0003, 0.0532], ["Ga", 0.6669, 0.1662, 0.0536], ["Ga", 0.8339, 0.4988, 0.0534], ["Ga", 0.0, 0.833, 0.0535], ["Ga", 0.9992, 0.3333, 0.0534], ["N", 0.0, 0.5, 0.0669], ["N", 0.1667, 0.8333, 0.0669], ["N", 0.0, 0.0, 0.0669], ["N", 0.1667, 0.3333, 0.0669], ["N", 0.3333, 0.6667, 0.0669], ["N", 0.3333, 0.1667, 0.0669], ["N", 0.5, 0.5, 0.0669], ["N", 0.6667, 0.8333, 0.0669], ["N", 0.5, 0.0, 0.0669], ["N", 0.6667, 0.3333, 0.0669], ["N", 0.8333, 0.6667, 0.0669], ["N", 0.8333, 0.1667, 0.0669], ["Ga", 0.0, 0.5, 0.1073], ["Ga", 0.1667, 0.8333, 0.1073], ["Ga", 0.0, 0.0, 0.1073], ["Ga", 0.1667, 0.3333, 0.1073], ["Ga", 0.3333, 0.6667, 0.1073], ["Ga", 0.3333, 0.1667, 0.1073], ["Ga", 0.5, 0.5, 0.1073], ["Ga", 0.6667, 0.8333, 0.1073], ["Ga", 0.5, 0.0, 0.1073], ["Ga", 0.6667, 0.3333, 0.1073], ["Ga", 0.8333, 0.6667, 0.1073], ["Ga", 0.8333, 0.1667, 0.1073], ["N", 0.1667, 0.6667, 0.1205], ["N", 0.3333, 1.0, 0.1205], ["N", 0.1667, 0.1667, 0.1205], ["N", 0.3333, 0.5, 0.1205], ["N", 0.5, 0.8333, 0.1205], ["N", 0.5, 0.3333, 0.1205], ["N", 0.6667, 0.6667, 0.1205], ["N", 0.8333, 1.0, 0.1205], ["N", 0.6667, 0.1667, 0.1205], ["N", 0.8333, 0.5, 0.1205], ["N", 0.0, 0.8333, 0.1205], ["N", 1.0, 0.3333, 0.1205], ["Ga", 0.1667, 0.6667, 0.161], ["Ga", 0.3333, 1.0, 0.161], ["Ga", 0.1667, 0.1667, 0.161], ["Ga", 0.3333, 0.5, 0.161], ["Ga", 0.5, 0.8333, 0.161], ["Ga", 0.5, 0.3333, 0.161], ["Ga", 0.6667, 0.6667, 0.161], ["Ga", 0.8333, 1.0, 0.161], ["Ga", 0.6667, 0.1667, 0.161], ["Ga", 0.8333, 0.5, 0.161], ["Ga", 0.0, 0.8333, 0.161], ["Ga", 1.0, 0.3333, 0.161], ["N", 0.0, 0.5, 0.1742], ["N", 0.1667, 0.8333, 0.1742], ["N", 0.0, 0.0, 0.1742], ["N", 0.1667, 0.3333, 0.1742], ["N", 0.3333, 0.6667, 0.1742], ["N", 0.3333, 0.1667, 0.1742], ["N", 0.5, 0.5, 0.1742], ["N", 0.6667, 0.8333, 0.1742], ["N", 0.5, 0.0, 0.1742], ["N", 0.6667, 0.3333, 0.1742], ["N", 0.8333, 0.6667, 0.1742], ["N", 0.8333, 0.1667, 0.1742], ["Ga", 0.0, 0.5, 0.2146], ["Ga", 0.1667, 0.8333, 0.2146], ["Ga", 0.0, 0.0, 0.2146], ["Ga", 0.1667, 0.3333, 0.2146], ["Ga", 0.3333, 0.6667, 0.2146], ["Ga", 0.3333, 0.1667, 0.2146], ["Ga", 0.5, 0.5, 0.2146], ["Ga", 0.6667, 0.8333, 0.2146], ["Ga", 0.5, 0.0, 0.2146], ["Ga", 0.6667, 0.3333, 0.2146], ["Ga", 0.8333, 0.6667, 0.2146], ["Ga", 0.8333, 0.1667, 0.2146], ["N", 0.1667, 0.6667, 0.2278], ["N", 0.3333, 1.0, 0.2278], ["N", 0.1667, 0.1667, 0.2278], ["N", 0.3333, 0.5, 0.2278], ["N", 0.5, 0.8333, 0.2278], ["N", 0.5, 0.3333, 0.2278], ["N", 0.6667, 0.6667, 0.2278], ["N", 0.8333, 1.0, 0.2278], ["N", 0.6667, 0.1667, 0.2278], ["N", 0.8333, 0.5, 0.2278], ["N", 0.0, 0.8333, 0.2278], ["N", 1.0, 0.3333, 0.2278], ["H", 0.3333, 1.0, 0.2489], ["H", 0.1667, 0.1667, 0.2489], ["H", 0.3333, 0.5, 0.2489], ["H", 0.5, 0.8333, 0.2489], ["H", 0.6667, 0.6667, 0.2489], ["H", 0.6667, 0.1667, 0.2489], ["H", 0.8333, 0.5, 0.2489], ["H", 0.0, 0.8333, 0.2489], ["H", 1.0, 0.3333, 0.2489], ["O", 0.0074, 0.9729, 0.9594], ["O", 0.703, 0.8246, 0.8357], ["O", 0.552, 0.9403, 0.7799], ["Sr", 0.2305, 0.7396, 0.6995], ["Sn", 0.7162, 0.1867, 0.8799], ["Sr", 0.2545, 0.2488, 0.8724], ["O", 0.4866, 0.6575, 0.7891], ["O", 0.29, 0.6079, 0.6693], ["Sn", 0.4046, 0.2897, 0.7735], ["O", 0.6027, 0.7299, 0.6738], ["O", 0.7457, 0.7587, 0.9076], ["O", 0.518, 0.9828, 0.9634], ["Sn", 0.9312, 0.2537, 0.6984], ["Sn", 0.5434, 0.0653, 0.7518], ["O", 0.9604, 0.0446, 0.8144], ["O", 0.9836, 0.1065, 0.7017], ["O", 0.4887, 0.1863, 0.6633], ["Sr", 0.3515, 0.959, 0.8829], ["Sr", 0.2711, 0.4949, 0.8134], ["O", 0.3237, 0.1603, 0.9637], ["O", 0.9743, 0.5693, 0.6958], ["O", 0.0432, 0.8008, 0.9213], ["O", 0.8832, 0.7177, 0.848], ["O", 0.0917, 0.8485, 0.7275], ["Sn", 0.4875, 0.3479, 0.6428], ["O", 0.5099, 0.1848, 0.7804], ["O", 0.1074, 0.6635, 0.8548], ["Sn", 0.3124, 0.4801, 0.9482], ["Sn", 0.1741, 0.4988, 0.6381], ["Sn", 0.5731, 0.1139, 0.6911], ["O", 0.6449, 0.3429, 0.6187], ["O", 0.0075, 0.9952, 0.6168], ["O", 0.955, 0.5665, 0.7593], ["Sr", 0.5103, 0.3385, 0.9247], ["O", 0.2044, 0.8433, 0.9633], ["O", 0.7461, 0.3133, 0.9128], ["Sn", 0.6558, 0.1592, 0.9449], ["Sr", 0.4897, 0.8055, 0.6435], ["Sn", 0.6933, 0.677, 0.6443], ["O", 0.6868, 0.819, 0.6179], ["O", 0.2742, 0.4476, 0.9087], ["O", 0.8344, 0.6362, 0.9632], ["Sr", 0.9342, 0.2323, 0.8331], ["Sr", 0.7694, 0.8682, 0.7078], ["Sn", 0.8424, 0.7902, 0.9426], ["O", 0.3053, 0.9441, 0.8286], ["O", 0.2255, 0.1439, 0.7584], ["O", 0.7495, 0.6496, 0.7288], ["O", 0.0506, 0.5246, 0.905], ["O", 0.2323, 0.6669, 0.784], ["O", 0.5163, 0.517, 0.6189], ["O", 0.336, 0.66, 0.9615], ["O", 0.0118, 0.4992, 0.6186], ["Sr", 0.8777, 0.9249, 0.8721], ["Sr", 0.1107, 0.1739, 0.6516], ["O", 0.1423, 0.3925, 0.857], ["O", 0.3912, 0.652, 0.8559], ["Sn", 0.8458, 0.8351, 0.8086], ["O", 0.5532, 0.7305, 0.7351], ["O", 0.2588, 0.5777, 0.7342], ["O", 0.018, 0.8081, 0.8023], ["O", 0.4903, 0.9974, 0.617], ["Sr", 0.8351, 0.4495, 0.6534], ["Sr", 0.9898, 0.3023, 0.9252], ["O", 0.7652, 0.2258, 0.6765], ["Sn", 0.4128, 0.7409, 0.7599], ["Sr", 0.8964, 0.5472, 0.809], ["Sr", 0.5114, 0.2145, 0.8318], ["Sn", 0.0179, 0.8462, 0.6375], ["O", 0.6314, 0.3031, 0.9636], ["O", 0.8047, 0.8571, 0.7688], ["O", 0.7028, 0.8282, 0.9623], ["O", 0.0385, 0.3459, 0.6648], ["O", 0.3141, 0.6528, 0.6139], ["Sr", 0.4298, 0.5295, 0.7001], ["Sr", 0.2144, 0.9027, 0.7739], ["Sr", 0.5038, 0.8582, 0.8262], ["O", 0.7882, 0.3435, 0.8496], ["O", 0.3377, 0.1713, 0.6184], ["O", 0.8708, 0.1445, 0.8828], ["Sn", 0.9282, 0.6586, 0.7254], ["O", 0.1263, 0.9912, 0.8652], ["O", 0.3891, 0.3427, 0.812], ["O", 0.6467, 0.4998, 0.6648], ["O", 0.2952, 0.7453, 0.9085], ["O", 0.4884, 0.4526, 0.7496], ["O", 0.2993, 0.1108, 0.9104], ["O", 0.5688, 0.0582, 0.8547], ["O", 0.0403, 0.3671, 0.7911], ["Sn", 0.2141, 0.5762, 0.8777], ["O", 0.7181, 0.6111, 0.798], ["O", 0.8776, 0.7968, 0.6667], ["O", 0.975, 0.315, 0.7368], ["O", 0.1805, 0.8472, 0.6175], ["O", 0.4872, 0.4917, 0.9606], ["Sn", 0.3531, 0.0161, 0.6404], ["O", 0.4225, 0.9355, 0.674], ["Sr", 0.5761, 0.5745, 0.8435], ["Sn", 0.6374, 0.6509, 0.7631], ["Sn", 0.0892, 0.4946, 0.7584], ["Sr", 0.5364, 0.8179, 0.9287], ["O", 0.1741, 0.3437, 0.6165], ["Sn", 0.1885, 0.9973, 0.9418], ["Sr", 0.9886, 0.1186, 0.7652], ["O", 0.337, 0.3169, 0.6707], ["O", 0.5847, 0.0428, 0.9101], ["O", 0.8271, 0.1739, 0.9614], ["O", 0.8538, 0.6727, 0.6184], ["O", 0.0333, 0.5136, 0.9607], ["O", 0.1803, 0.9703, 0.6634], ["Sn", 0.1042, 0.8387, 0.8408], ["Sn", 0.1294, 0.6775, 0.9356], ["O", 0.4839, 0.1595, 0.7226], ["Sr", 0.2385, 0.0969, 0.7082], ["Sr", 0.867, 0.5497, 0.8833], ["O", 0.6762, 0.0684, 0.7221], ["O", 0.5068, 0.3592, 0.8723], ["O", 0.3725, 0.8805, 0.7396], ["O", 0.1509, 0.3159, 0.9633]]}, "structure_after_r2scan": {"lattice_angstrom": [[9.567, 5.524, 0.0], [-9.567, 5.524, 0.0], [0.0, 0.0, 48.408]], "sites_fractional": [["Ga", 0.0018, 0.505, 0.5806], ["Ga", 0.1695, 0.8353, 0.579], ["Ga", 0.0023, 0.0025, 0.5792], ["Ga", 0.1703, 0.338, 0.5793], ["Ga", 0.3321, 0.6667, 0.5775], ["Ga", 0.3334, 0.1709, 0.5795], ["Ga", 0.5014, 0.5052, 0.5803], ["Ga", 0.6688, 0.8315, 0.5809], ["Ga", 0.4977, 0.0012, 0.5797], ["Ga", 0.6619, 0.3382, 0.5819], ["Ga", 0.8348, 0.6673, 0.5799], ["Ga", 0.8337, 0.1697, 0.5727], ["N", 0.1651, 0.6691, 0.5654], ["N", 0.3333, 0.0038, 0.566], ["N", 0.1668, 0.1698, 0.5662], ["N", 0.3357, 0.5015, 0.5653], ["N", 0.5038, 0.8367, 0.5668], ["N", 0.498, 0.3369, 0.5663], ["N", 0.6698, 0.668, 0.5663], ["N", 0.8336, 0.0014, 0.5665], ["N", 0.6658, 0.1708, 0.5672], ["N", 0.8331, 0.4999, 0.5672], ["N", 0.0011, 0.8345, 0.5664], ["N", 0.0014, 0.3374, 0.5661], ["Ga", 0.1661, 0.6671, 0.5257], ["Ga", 0.3329, 0.0005, 0.526], ["Ga", 0.1673, 0.1674, 0.5261], ["Ga", 0.3345, 0.5, 0.5258], ["Ga", 0.5009, 0.8339, 0.5264], ["Ga", 0.4996, 0.3342, 0.5264], ["Ga", 0.6669, 0.6662, 0.5263], ["Ga", 0.8331, 0.9981, 0.5256], ["Ga", 0.6644, 0.1676, 0.5259], ["Ga", 0.8332, 0.4999, 0.5268], ["Ga", 0.0, 0.8328, 0.5262], ["Ga", 0.0023, 0.3361, 0.5254], ["N", 0.0, 0.5, 0.5127], ["N", 0.1667, 0.8333, 0.5127], ["N", 0.0, 0.0, 0.5127], ["N", 0.1667, 0.3333, 0.5127], ["N", 0.3333, 0.6667, 0.5127], ["N", 0.3333, 0.1667, 0.5127], ["N", 0.5, 0.5, 0.5127], ["N", 0.6667, 0.8333, 0.5127], ["N", 0.5, 0.0, 0.5127], ["N", 0.6667, 0.3333, 0.5127], ["N", 0.8333, 0.6667, 0.5127], ["N", 0.8333, 0.1667, 0.5127], ["Ga", 0.0, 0.5, 0.4723], ["Ga", 0.1667, 0.8333, 0.4723], ["Ga", 0.0, 0.0, 0.4723], ["Ga", 0.1667, 0.3333, 0.4723], ["Ga", 0.3333, 0.6667, 0.4723], ["Ga", 0.3333, 0.1667, 0.4723], ["Ga", 0.5, 0.5, 0.4723], ["Ga", 0.6667, 0.8333, 0.4723], ["Ga", 0.5, 0.0, 0.4723], ["Ga", 0.6667, 0.3333, 0.4723], ["Ga", 0.8333, 0.6667, 0.4723], ["Ga", 0.8333, 0.1667, 0.4723], ["N", 0.1667, 0.6667, 0.4591], ["N", 0.3333, 1.0, 0.4591], ["N", 0.1667, 0.1667, 0.4591], ["N", 0.3333, 0.5, 0.4591], ["N", 0.5, 0.8333, 0.4591], ["N", 0.5, 0.3333, 0.4591], ["N", 0.6667, 0.6667, 0.4591], ["N", 0.8333, 1.0, 0.4591], ["N", 0.6667, 0.1667, 0.4591], ["N", 0.8333, 0.5, 0.4591], ["N", 0.0, 0.8333, 0.4591], ["N", 1.0, 0.3333, 0.4591], ["Ga", 0.1667, 0.6667, 0.4187], ["Ga", 0.3333, 1.0, 0.4187], ["Ga", 0.1667, 0.1667, 0.4187], ["Ga", 0.3333, 0.5, 0.4187], ["Ga", 0.5, 0.8333, 0.4187], ["Ga", 0.5, 0.3333, 0.4187], ["Ga", 0.6667, 0.6667, 0.4187], ["Ga", 0.8333, 1.0, 0.4187], ["Ga", 0.6667, 0.1667, 0.4187], ["Ga", 0.8333, 0.5, 0.4187], ["Ga", 0.0, 0.8333, 0.4187], ["Ga", 1.0, 0.3333, 0.4187], ["N", 0.0, 0.5, 0.4054], ["N", 0.1667, 0.8333, 0.4054], ["N", 0.0, 0.0, 0.4054], ["N", 0.1667, 0.3333, 0.4054], ["N", 0.3333, 0.6667, 0.4054], ["N", 0.3333, 0.1667, 0.4054], ["N", 0.5, 0.5, 0.4054], ["N", 0.6667, 0.8333, 0.4054], ["N", 0.5, 0.0, 0.4054], ["N", 0.6667, 0.3333, 0.4054], ["N", 0.8333, 0.6667, 0.4054], ["N", 0.8333, 0.1667, 0.4054], ["Ga", 0.0, 0.5, 0.365], ["Ga", 0.1667, 0.8333, 0.365], ["Ga", 0.0, 0.0, 0.365], ["Ga", 0.1667, 0.3333, 0.365], ["Ga", 0.3333, 0.6667, 0.365], ["Ga", 0.3333, 0.1667, 0.365], ["Ga", 0.5, 0.5, 0.365], ["Ga", 0.6667, 0.8333, 0.365], ["Ga", 0.5, 0.0, 0.365], ["Ga", 0.6667, 0.3333, 0.365], ["Ga", 0.8333, 0.6667, 0.365], ["Ga", 0.8333, 0.1667, 0.365], ["N", 0.1667, 0.6667, 0.3518], ["N", 0.3333, 1.0, 0.3518], ["N", 0.1667, 0.1667, 0.3518], ["N", 0.3333, 0.5, 0.3518], ["N", 0.5, 0.8333, 0.3518], ["N", 0.5, 0.3333, 0.3518], ["N", 0.6667, 0.6667, 0.3518], ["N", 0.8333, 1.0, 0.3518], ["N", 0.6667, 0.1667, 0.3518], ["N", 0.8333, 0.5, 0.3518], ["N", 0.0, 0.8333, 0.3518], ["N", 1.0, 0.3333, 0.3518], ["H", 0.3333, 1.0, 0.3307], ["H", 0.1667, 0.1667, 0.3307], ["H", 0.3333, 0.5, 0.3307], ["H", 0.5, 0.8333, 0.3307], ["H", 0.6667, 0.6667, 0.3307], ["H", 0.6667, 0.1667, 0.3307], ["H", 0.8333, 0.5, 0.3307], ["H", 0.0, 0.8333, 0.3307], ["H", 1.0, 0.3333, 0.3307], ["Ga", 0.0026, 0.5011, 0.9986], ["Ga", 0.1706, 0.8341, 0.0017], ["Ga", 0.9995, 0.9978, 0.9998], ["Ga", 0.1597, 0.3257, 0.0014], ["Ga", 0.3343, 0.6677, 0.001], ["Ga", 0.3345, 0.1669, 0.0008], ["Ga", 0.5001, 0.4985, 0.9995], ["Ga", 0.6701, 0.8318, 0.9995], ["Ga", 0.4998, 0.9966, 0.0008], ["Ga", 0.6628, 0.3302, 0.0011], ["Ga", 0.832, 0.659, 0.0004], ["Ga", 0.8311, 0.1666, 0.9993], ["N", 0.1677, 0.6667, 0.0136], ["N", 0.3356, 0.0004, 0.0141], ["N", 0.1636, 0.1619, 0.0137], ["N", 0.3309, 0.4968, 0.0127], ["N", 0.5029, 0.8305, 0.0134], ["N", 0.4984, 0.3344, 0.0139], ["N", 0.6664, 0.6633, 0.0132], ["N", 0.8355, 0.0014, 0.0126], ["N", 0.6658, 0.1645, 0.0139], ["N", 0.8342, 0.4949, 0.0132], ["N", 0.9998, 0.8311, 0.0129], ["N", 0.997, 0.3329, 0.0131], ["Ga", 0.1665, 0.6662, 0.0538], ["Ga", 0.3342, 0.0004, 0.054], ["Ga", 0.166, 0.1657, 0.0538], ["Ga", 0.3334, 0.4996, 0.0534], ["Ga", 0.5008, 0.8332, 0.0536], ["Ga", 0.4998, 0.3339, 0.0538], ["Ga", 0.6663, 0.6661, 0.0534], ["Ga", 0.8338, 0.0007, 0.0532], ["Ga", 0.6668, 0.1665, 0.0537], ["Ga", 0.8338, 0.4992, 0.0534], ["Ga", 0.9998, 0.8332, 0.0535], ["Ga", 0.9989, 0.3334, 0.0534], ["N", 0.0, 0.5, 0.0669], ["N", 0.1667, 0.8333, 0.0669], ["N", 0.0, 0.0, 0.0669], ["N", 0.1667, 0.3333, 0.0669], ["N", 0.3333, 0.6667, 0.0669], ["N", 0.3333, 0.1667, 0.0669], ["N", 0.5, 0.5, 0.0669], ["N", 0.6667, 0.8333, 0.0669], ["N", 0.5, 0.0, 0.0669], ["N", 0.6667, 0.3333, 0.0669], ["N", 0.8333, 0.6667, 0.0669], ["N", 0.8333, 0.1667, 0.0669], ["Ga", 0.0, 0.5, 0.1073], ["Ga", 0.1667, 0.8333, 0.1073], ["Ga", 0.0, 0.0, 0.1073], ["Ga", 0.1667, 0.3333, 0.1073], ["Ga", 0.3333, 0.6667, 0.1073], ["Ga", 0.3333, 0.1667, 0.1073], ["Ga", 0.5, 0.5, 0.1073], ["Ga", 0.6667, 0.8333, 0.1073], ["Ga", 0.5, 0.0, 0.1073], ["Ga", 0.6667, 0.3333, 0.1073], ["Ga", 0.8333, 0.6667, 0.1073], ["Ga", 0.8333, 0.1667, 0.1073], ["N", 0.1667, 0.6667, 0.1205], ["N", 0.3333, 1.0, 0.1205], ["N", 0.1667, 0.1667, 0.1205], ["N", 0.3333, 0.5, 0.1205], ["N", 0.5, 0.8333, 0.1205], ["N", 0.5, 0.3333, 0.1205], ["N", 0.6667, 0.6667, 0.1205], ["N", 0.8333, 1.0, 0.1205], ["N", 0.6667, 0.1667, 0.1205], ["N", 0.8333, 0.5, 0.1205], ["N", 0.0, 0.8333, 0.1205], ["N", 1.0, 0.3333, 0.1205], ["Ga", 0.1667, 0.6667, 0.161], ["Ga", 0.3333, 1.0, 0.161], ["Ga", 0.1667, 0.1667, 0.161], ["Ga", 0.3333, 0.5, 0.161], ["Ga", 0.5, 0.8333, 0.161], ["Ga", 0.5, 0.3333, 0.161], ["Ga", 0.6667, 0.6667, 0.161], ["Ga", 0.8333, 1.0, 0.161], ["Ga", 0.6667, 0.1667, 0.161], ["Ga", 0.8333, 0.5, 0.161], ["Ga", 0.0, 0.8333, 0.161], ["Ga", 1.0, 0.3333, 0.161], ["N", 0.0, 0.5, 0.1742], ["N", 0.1667, 0.8333, 0.1742], ["N", 0.0, 0.0, 0.1742], ["N", 0.1667, 0.3333, 0.1742], ["N", 0.3333, 0.6667, 0.1742], ["N", 0.3333, 0.1667, 0.1742], ["N", 0.5, 0.5, 0.1742], ["N", 0.6667, 0.8333, 0.1742], ["N", 0.5, 0.0, 0.1742], ["N", 0.6667, 0.3333, 0.1742], ["N", 0.8333, 0.6667, 0.1742], ["N", 0.8333, 0.1667, 0.1742], ["Ga", 0.0, 0.5, 0.2146], ["Ga", 0.1667, 0.8333, 0.2146], ["Ga", 0.0, 0.0, 0.2146], ["Ga", 0.1667, 0.3333, 0.2146], ["Ga", 0.3333, 0.6667, 0.2146], ["Ga", 0.3333, 0.1667, 0.2146], ["Ga", 0.5, 0.5, 0.2146], ["Ga", 0.6667, 0.8333, 0.2146], ["Ga", 0.5, 0.0, 0.2146], ["Ga", 0.6667, 0.3333, 0.2146], ["Ga", 0.8333, 0.6667, 0.2146], ["Ga", 0.8333, 0.1667, 0.2146], ["N", 0.1667, 0.6667, 0.2278], ["N", 0.3333, 1.0, 0.2278], ["N", 0.1667, 0.1667, 0.2278], ["N", 0.3333, 0.5, 0.2278], ["N", 0.5, 0.8333, 0.2278], ["N", 0.5, 0.3333, 0.2278], ["N", 0.6667, 0.6667, 0.2278], ["N", 0.8333, 1.0, 0.2278], ["N", 0.6667, 0.1667, 0.2278], ["N", 0.8333, 0.5, 0.2278], ["N", 0.0, 0.8333, 0.2278], ["N", 1.0, 0.3333, 0.2278], ["H", 0.3333, 1.0, 0.2489], ["H", 0.1667, 0.1667, 0.2489], ["H", 0.3333, 0.5, 0.2489], ["H", 0.5, 0.8333, 0.2489], ["H", 0.6667, 0.6667, 0.2489], ["H", 0.6667, 0.1667, 0.2489], ["H", 0.8333, 0.5, 0.2489], ["H", 0.0, 0.8333, 0.2489], ["H", 1.0, 0.3333, 0.2489], ["O", 0.001, 0.9777, 0.9595], ["O", 0.6881, 0.8372, 0.8359], ["O", 0.5305, 0.9515, 0.7798], ["Sr", 0.2155, 0.7491, 0.6991], ["Sn", 0.706, 0.2, 0.88], ["Sr", 0.2413, 0.2609, 0.8734], ["O", 0.4703, 0.6727, 0.789], ["O", 0.2796, 0.6168, 0.6695], ["Sn", 0.3866, 0.3009, 0.7743], ["O", 0.5963, 0.7345, 0.6741], ["O", 0.7366, 0.7574, 0.9077], ["O", 0.5138, 0.9879, 0.9634], ["Sn", 0.9262, 0.267, 0.6987], ["Sn", 0.5241, 0.0766, 0.7518], ["O", 0.9406, 0.0584, 0.8136], ["O", 0.9759, 0.1183, 0.7029], ["O", 0.4854, 0.1947, 0.6629], ["Sr", 0.3432, 0.9639, 0.8827], ["Sr", 0.2594, 0.5084, 0.8136], ["O", 0.3191, 0.1614, 0.9636], ["O", 0.9594, 0.5748, 0.6967], ["O", 0.0325, 0.8067, 0.9213], ["O", 0.8669, 0.727, 0.849], ["O", 0.0716, 0.8537, 0.7282], ["Sn", 0.4836, 0.3553, 0.6426], ["O", 0.4904, 0.1952, 0.7805], ["O", 0.099, 0.686, 0.8566], ["Sn", 0.3076, 0.4848, 0.9483], ["Sn", 0.17, 0.504, 0.638], ["Sn", 0.5641, 0.1234, 0.6917], ["O", 0.6422, 0.3493, 0.6185], ["O", 0.0063, 0.0016, 0.6167], ["O", 0.9329, 0.571, 0.7601], ["Sr", 0.5016, 0.3392, 0.9252], ["O", 0.1972, 0.8473, 0.9631], ["O", 0.7346, 0.3219, 0.9133], ["Sn", 0.651, 0.1642, 0.9449], ["Sr", 0.4844, 0.8124, 0.644], ["Sn", 0.6894, 0.684, 0.6448], ["O", 0.6819, 0.8244, 0.6182], ["O", 0.2619, 0.4564, 0.9091], ["O", 0.8324, 0.6418, 0.9628], ["Sr", 0.9235, 0.2485, 0.8333], ["Sr", 0.757, 0.879, 0.7089], ["Sn", 0.8359, 0.7945, 0.9425], ["O", 0.2875, 0.9633, 0.8303], ["O", 0.2095, 0.1538, 0.759], ["O", 0.7316, 0.6564, 0.7294], ["O", 0.0358, 0.5335, 0.9049], ["O", 0.2147, 0.6798, 0.7841], ["O", 0.5135, 0.5225, 0.6185], ["O", 0.3362, 0.6645, 0.9621], ["O", 0.0093, 0.5061, 0.6184], ["Sr", 0.8564, 0.9352, 0.8729], ["Sr", 0.1029, 0.1788, 0.6521], ["O", 0.1318, 0.4088, 0.857], ["O", 0.3796, 0.668, 0.8568], ["Sn", 0.8285, 0.8499, 0.8081], ["O", 0.535, 0.7402, 0.7349], ["O", 0.2414, 0.5898, 0.7345], ["O", 0.0015, 0.8246, 0.8035], ["O", 0.4847, 0.0016, 0.6171], ["Sr", 0.8307, 0.4554, 0.653], ["Sr", 0.985, 0.3148, 0.9253], ["O", 0.7575, 0.2322, 0.6774], ["Sn", 0.3951, 0.7534, 0.7596], ["Sr", 0.8793, 0.5637, 0.8104], ["Sr", 0.4969, 0.2266, 0.8323], ["Sn", 0.0137, 0.8525, 0.6377], ["O", 0.6258, 0.3061, 0.9641], ["O", 0.7859, 0.8692, 0.7683], ["O", 0.6955, 0.8306, 0.9621], ["O", 0.0314, 0.3534, 0.6649], ["O", 0.3137, 0.655, 0.6141], ["Sr", 0.4184, 0.5375, 0.7], ["Sr", 0.1976, 0.9134, 0.7749], ["Sr", 0.4919, 0.8711, 0.8261], ["O", 0.7766, 0.3583, 0.8501], ["O", 0.3352, 0.1768, 0.6181], ["O", 0.8621, 0.1601, 0.8828], ["Sn", 0.9093, 0.6633, 0.7258], ["O", 0.1004, 0.0066, 0.8661], ["O", 0.3754, 0.3563, 0.8127], ["O", 0.6435, 0.5063, 0.6647], ["O", 0.284, 0.7518, 0.9094], ["O", 0.4702, 0.4632, 0.7504], ["O", 0.2893, 0.114, 0.9101], ["O", 0.5599, 0.0724, 0.8545], ["O", 0.0318, 0.3772, 0.7908], ["Sn", 0.2005, 0.5904, 0.8778], ["O", 0.7017, 0.6264, 0.7984], ["O", 0.8731, 0.8077, 0.6668], ["O", 0.9619, 0.3278, 0.737], ["O", 0.1766, 0.8525, 0.6179], ["O", 0.481, 0.4924, 0.9605], ["Sn", 0.3488, 0.0229, 0.6405], ["O", 0.4166, 0.9436, 0.6743], ["Sr", 0.5648, 0.5878, 0.8453], ["Sn", 0.6192, 0.6626, 0.7634], ["Sn", 0.0732, 0.5071, 0.7589], ["Sr", 0.5254, 0.8231, 0.9291], ["O", 0.1662, 0.3463, 0.6167], ["Sn", 0.1806, 0.0012, 0.9417], ["Sr", 0.9741, 0.1341, 0.7651], ["O", 0.3315, 0.3273, 0.6698], ["O", 0.5769, 0.0501, 0.9098], ["O", 0.8228, 0.1787, 0.9611], ["O", 0.851, 0.6792, 0.6187], ["O", 0.0306, 0.5186, 0.9608], ["O", 0.1755, 0.9768, 0.6638], ["Sn", 0.0859, 0.8558, 0.8423], ["Sn", 0.1162, 0.6823, 0.9356], ["O", 0.472, 0.1724, 0.722], ["Sr", 0.2199, 0.0993, 0.7093], ["Sr", 0.8519, 0.5647, 0.8848], ["O", 0.6594, 0.0765, 0.7234], ["O", 0.4947, 0.3698, 0.873], ["O", 0.353, 0.893, 0.7395], ["O", 0.147, 0.3193, 0.9632]]}, "definitions": "The barrier for holes is the channel's valence edge less the insulator's, and that for electrons is the insulator's conduction edge less the channel's. By our own rule, the glass's valence edge passes over one filled level for every 20 anions, which in oxides usually puts it 0.2 to 0.7 eV under the highest, and with nitrogen can put it further. Its conduction edge passes over up to as many empty levels that are spread over fewer than ten atoms.", "run_times": ["r²SCAN and HSE06 on the channel's crystal (4 atoms): 11 s on 16 vCPUs (Intel Xeon).", "melt, quench and vibrations of the glass with PET-MAD, 6 runs (105 atoms): 1,059 to 1,743 s each on 4 vCPUs (AMD EPYC, Intel Xeon).", "r²SCAN relaxation of the glass in the DFT code, 6 runs (105 atoms): 160 to 940 s each on 16 vCPUs (AMD EPYC, Intel Xeon).", "levels of the glass in the DFT code, once with HSE06 and twice with dielectric-dependent PBE0, 6 runs (105 atoms): 333 to 503 s each on 16 vCPUs (AMD EPYC).", "melt and quench of the insulator on the channel with PET-MAD, 10 runs (287 atoms): 869 to 1,868 s each on 16 vCPUs (AMD EPYC, Intel Xeon).", "r²SCAN relaxation of the stack in the DFT code, 10 runs (377 atoms): 442 to 875 s each on 16 vCPUs (AMD EPYC, Intel Xeon)."]}